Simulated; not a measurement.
{"formula": "CaNi2Al3", "space_group": "P6/mmm", "property": "Bader charges", "method": {"name": "r²SCAN, with Bader's analysis of the density", "program": "our DFT code", "known_error": "In our tests on over 100 crystals, our DFT code's and VASP's mean charges of an element differed by 0.01 e in the median, and by about 0.3 e at most, in perchlorates, where our DFT code's match a calculation with all the electrons."}, "notes": ["A Bader charge is not an oxidation state: in a salt it's usually smaller, and in an alloy it also counts how the atoms share the space.", "Our own script averages the atoms' charges, and gives any maximum of the density on a bond between two like atoms of a non-metal or metalloid to those atoms.", "Electrons between the atoms, as in an electride, count as an atom's unless the density has a maximum there."], "caution": "The crystal's structure or ground state is in some doubt; see the notes after the results.", "values": {"mean_charges_e": {"Ca": 1.36, "Ni": -2.18, "Al": 1.0}, "mean_basin_volumes_Å3": {"Ca": 13.3, "Ni": 23.1, "Al": 12.4}}, "structure": {"cell": {"a": 5.351, "c": 3.9}, "sites": [["Ca", "1a", 0, 0, 0], ["Ni", "2c", "1/3", "2/3", 0], ["Al", "3g", 0.5, 0, 0.5]], "relaxed_in": "r²SCAN", "starting_structure": "a calculated one from the Alexandria database"}, "ground_state": {"method": "r²SCAN", "program": "our DFT code", "energy_above_hull_meV_per_atom": 80, "magnetic_order": "none"}, "notes_on_the_results": {"notes": ["The remaining notes are on the crystal's structure and ground state.", "Another structure of this formula, one built by analogy with a form of CaNi₂Ga₃, in space group Cmcm, lies 62 meV per atom below the crystal."]}, "run_times": {"this_property": ["Our DFT code, r²SCAN single point with Bader charges (6 atoms, 1,053 k-points): 26 s on 4 vCPUs (Intel Xeon)."]}}